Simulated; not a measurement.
{"formula": "Cs3MgBr5", "space_group": "I4/mcm", "property": "band gap", "method": {"name": "HSE06, without phonons or spin–orbit coupling, but for the values that name the coupling", "program": "dft"}, "notes": ["The change that spin–orbit coupling makes to the gap is from HSE06 made self-consistent with it.", "Coordinates of k are in the reciprocal axes of the conventional cell."], "values": {"band_gap_eV": 5.17, "gap_type": "indirect, but nearly direct", "valence_top_at": "zone-boundary point k = (0, 0, 1)", "conduction_bottom_at": "Γ", "least_direct_gap_eV": 5.19, "least_direct_gap_at": "Γ", "band_gap_with_spin_orbit_eV": 5.04, "gap_type_with_spin_orbit": "direct", "valence_top_with_spin_orbit_at": "Γ", "least_direct_gap_with_spin_orbit_eV": 5.04}, "structure": {"cell": {"a": 9.452, "c": 15.511}, "sites": [["Cs", "4a", 0, 0, 0.25], ["Cs", "8h", 0.1567, 0.6567, 0], ["Mg", "4b", 0, 0.5, 0.25], ["Br", "4c", 0, 0, 0], ["Br", "16l", 0.1485, 0.6485, 0.3456]], "relaxed_in": "r²SCAN+rVV10", "starting_structure": "a calculated one from the Alexandria database"}, "ground_state": {"method": "r²SCAN+rVV10", "program": "dft", "energy_above_hull_meV_per_atom": 14, "band_gap_eV": 4.58, "magnetic_order": "none"}, "notes_on_the_results": {"on_the_method": {"known_error": "In our tests on ten ionic halides to which it gave 4 to 6 eV, HSE06 was 1.1 to 2.6 eV narrower than the measured band gap."}}, "run_times": {"this_property": ["HSE06 single point with band energies (18 atoms, 2×2×2 k-mesh, bands at 1 k-point): 6 s on 16 vCPUs (AMD EPYC).", "r²SCAN+SOC single point with band energies (18 atoms, 16 k-points, with a search for the band edges over many further k-points): 32 s on 16 vCPUs (Intel Xeon).", "HSE06+SOC single point (18 atoms, 2×2×2 k-mesh): 76 s on 16 vCPUs (Intel Xeon).", "r²SCAN single point, 2 runs (18 atoms): 24 s (16 k-points) and 29 s (75 k-points) on 4 vCPUs (Intel Xeon).", "r²SCAN single point with band energies, 2 runs (18 atoms, 16 k-points): 8 s (bands at 33 k-points) and 10 s (bands at 24 k-points) on 16 vCPUs.", "r²SCAN single point with band energies (18 atoms, 16 k-points, bands at 10 k-points): 24 s on 4 vCPUs (Intel Xeon).", "Together these used 40 vCPU-minutes."]}}